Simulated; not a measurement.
{"formula": "Ti3RhPtIn3", "space_group": "P-6", "property": "magnetic ground state among collinear orders", "method": {"name": "r²SCAN", "program": "dft", "known_error": "On metals with no moment on V to Ni or in an f shell in our tests, it told rightly whether a magnet has a net moment or is an antiferromagnet in 4 of 7, gave moments to 7 of 18 that have no magnetic order, and made weak magnets' moments several times too large. Its competing phases and elements may have used any of our builds. Put on one zero, their energies agreed within 0.13 meV per atom in nine of ten, but about one magnetic run in fifty ended in another state."}, "notes": ["The moments are spins alone, and a site's is that within a sphere whose radius is about 0.4 of its atom's shortest bond.", "The values with spin–orbit coupling rest on a further run, with no atom moved and the spins started along c. All the others leave it out.", "The polarisation is averaged over about 0.1 eV, and is negative since it favours the spin of the negative moments."], "caution": "Some of these results are doubtful; see the notes after them.", "structure": {"cell": {"a": 7.365, "c": 3.037}, "sites": [["Ti", "3j", 0.0754, 0.326, 0], ["Rh", "1b", 0, 0, 0.5], ["Pt", "1d", "1/3", "2/3", 0.5], ["In", "3k", 0.4294, 0.3332, 0.5]], "relaxed_in": "r²SCAN", "starting_structure": "a calculated one from the Open Quantum Materials Database"}, "values": {"magnetic_order": "ferrimagnetic", "kind_of_order_is_decided_in_this_method": false, "net_moment_μB_per_formula_unit": 0.03, "magnetisation_T": 0.003, "site_moments_μB": {"Ti": [0.44, -0.44, 0.01]}, "spin_polarisation_at_fermi_level_percent": -3, "with_spin_orbit": {"sizes_of_spin_moments_μB": {"Ti": {"from": 0.02, "to": 0.43}}}, "without_it_on_the_same_k_points": {"sizes_of_spin_moments_μB": {"Ti": {"from": 0.02, "to": 0.44}}}, "list_of_orders": [{"order": "parallel spins", "energy_meV_per_magnetic_atom": 0}, {"order": "spins opposed in 2/3 of the Ti–Ti pairs at 3.77 Å and 2/3 at 5.26 Å", "energy_meV_per_magnetic_atom": 0.5}, {"order": "spins opposed in 2/3 of the Ti–Ti pairs at 3.77 Å and none at 5.26 Å", "energy_meV_per_magnetic_atom": 0.6}, {"order": "no moments", "energy_meV_per_magnetic_atom": 15.3}]}, "ground_state": {"method": "r²SCAN", "program": "dft", "energy_above_hull_meV_per_atom": 2}, "notes_on_the_results": {"notes": ["Another order lies about as low in the rougher runs, and the net moment is small, so the kind of order isn't decided.", "By their coarse meshes of k-points, the list's energies can be several meV off.", "Spins are parallel out to 3.04 Å, and opposed in all of the Ti–Ti pairs at 3.77 Å and in all at 3.93 Å. DFT often gives a metal weak moments that the real one lacks, so this one's may not be real.", "This is the lowest state found from seven collinear starts. The list's distances and energies, per magnetic atom, are from rougher runs with fewer k-points, on the structure relaxed from parallel spins. The order that ends lowest has all at 3.77 Å and all at 5.26 Å opposed. With the two compared states relaxed and with the full k-points, this state lies 6.4 meV per magnetic atom below parallel spins. The atoms that count as magnetic here are 2/3 of the Ti.", "In its magnetic order, a distortion strains the crystal by up to 0.4% and shifts atoms by up to 0.04 Å, which is averaged out in the structure that is given."]}}